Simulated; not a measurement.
{"formula": "K2SrNpTe4", "space_group": "P2/m", "property": "band gap", "method": {"name": "HSE06, without phonons or spin–orbit coupling", "program": "dft", "known_error": "We have no test on such magnets, and in our tests on four magnetic dioxides of actinides HSE06 missed the measured gap by 0.3 eV on average."}, "notes": ["Whether the gap is direct is judged in the zone of the magnetic cell, which is twice as large as the crystal's primitive cell and folds its bands.", "Spin–orbit coupling, which is left out, splits a partly filled f shell, and may change this gap markedly.", "The remaining notes are on the crystal's structure and ground state.", "A partly filled 5f shell has several states in r²SCAN, and a calculation can end in one that is up to 0.1 eV per atom above the lowest, with another gap and another ranking of the magnetic orders.", "The ground state's moments on neptunium are the spins alone, without the orbital moments that spin–orbit coupling brings. The real moments on neptunium, and their order, may be quite different, or they may vanish.", "r²SCAN+rVV10 can choose the wrong magnetic order, or give one to a crystal that really has none."], "caution": "Some of these results are doubtful; see the notes after them.", "values": {"band_gap_eV": 1.06, "gap_type": "indirect", "least_direct_gap_eV": 1.41, "band_gap_with_spin_orbit_eV": null}, "structure": {"cell": {"a": 8.133, "b": 4.605, "c": 8.406, "beta": 107.77}, "sites": [["K", "1a", 0, 0, 0], ["K", "1e", 0.5, 0.5, 0], ["Sr", "1f", 0, 0.5, 0.5], ["Np", "1g", 0.5, 0, 0.5], ["Te", "2m", 0.2617, 0, 0.7174], ["Te", "2n", 0.2785, 0.5, 0.288]], "relaxed_in": "r²SCAN+rVV10", "starting_structure": "a calculated one from the Alexandria database"}, "ground_state": {"method": "r²SCAN+rVV10", "program": "dft", "energy_above_hull_meV_per_atom": 43, "band_gap_eV": 0.42, "band_gap_with_spin_orbit_eV": 0.5, "magnetic_order": "antiferromagnetic"}, "notes_on_the_results": {"notes": ["HSE06's state is the lower of two that were found with the d or f orbitals filled differently, by 7 meV per atom.", "HSE06 with spin–orbit coupling isn't set up here for magnets. The change that the coupling makes in r²SCAN+rVV10 would leave a gap of 1.14 eV, but what it does to this partly filled shell there needn't hold in HSE06."]}, "run_times": {"this_property": ["HSE06 single point with band energies, 2 runs (16 atoms, 18 k-points, bands at 9 k-points, spin-polarised): 11 min each on 32 vCPUs (AMD EPYC).", "PBEsol+U single point, 2 runs (16 atoms, 6 k-points, spin-polarised): 23 to 39 s each on 4 vCPUs.", "PBEsol+U search for the lowest filling of the orbitals (16 atoms, 6 k-points, spin-polarised, light settings): 3.4 min on 4 vCPUs (AMD EPYC).", "Together these used 12 vCPU-hours."]}}